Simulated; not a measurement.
{"formula": "CaZn2Sb2", "space_group": "P-3m1", "property": "point defect", "of": {"defect": "Zn on Sb's site"}, "method": {"name": "r²SCAN+rVV10 supercell at one k-point, searched from several starting structures in PBEsol, corrected for its size, and set against HSE06's band edges", "program": "VASP 6.6.1, with our DFT code for the band edges and the permittivity, and pydefect 0.10.1 for the correction"}, "notes": ["The remaining notes are on the crystal's structure and ground state.", "With spin–orbit coupling a gap in r²SCAN+rVV10 is usually too narrow, so it needn't be nearer the real one than the gap without."], "caution": "Some of these results are doubtful; see the notes after them.", "structure": {"cell": {"a": 4.42, "c": 7.413}, "sites": [["Ca", "1a", 0, 0, 0], ["Zn", "2d", "1/3", "2/3", 0.3684], ["Sb", "2d", "1/3", "2/3", 0.7422]], "relaxed_in": "r²SCAN+rVV10", "starting_structure": "a measured one from the Crystallography Open Database"}, "values": {"host_band_gap_eV": 0.5, "stable_charges": [0, -1, -2], "transition_levels": [{"charges": "0/-1", "above_valence_band_eV": 0.01, "below_conduction_band_eV": 0.49, "kind": "shallow acceptor"}, {"charges": "-1/-2", "above_valence_band_eV": 0.45, "below_conduction_band_eV": 0.06}], "formation_energy_with_fermi_level_at_valence_band_top_eV": {"0": 1.85, "-1": 1.86, "-2": 2.31, "-3": 2.88}, "formation_energy_with_fermi_level_in_mid_gap_eV": 1.61, "growth_for_these_energies": {"favours_the_defect": "most", "chemical_potentials_from_elements_at_0_K_eV": {"Zn": -0.04, "Sb": -0.3}, "in_equilibrium_with": ["solid Ca₄Zn₅₁ from the Materials Project", "solid Ca₁₁Zn₆Sb₁₂ (structure by analogy)"]}, "opposite_growth": {"chemical_potentials_from_elements_at_0_K_eV": {"Zn": -0.23, "Sb": 0.0}, "in_equilibrium_with": ["elemental Sb", "solid Ca₁₁Zn₆Sb₁₂ (structure by analogy)"], "adds_to_formation_energy_eV": 0.49}, "unpaired_electrons": {"-1": 0, "-2": 1}}, "ground_state": {"method": "r²SCAN+rVV10", "program": "our DFT code", "energy_above_hull_meV_per_atom": 0, "magnetic_order": "none"}, "notes_on_the_results": {"notes": ["Charges from +1 to −3 were calculated, in a supercell of 50 atoms whose images lie 10.7 Å apart. There, at one mean-value k-point, away from Γ, VASP relaxed 17 defect structures with PBEsol, and then, with r²SCAN+rVV10, the best at each charge that the defect held. A relaxation stops, often at its first step in the second functional, once it is predicted to gain under 4 meV more in the first or 8 meV in the second, and that gain is counted. One that runs out of steps may have up to 50 meV left. The size correction (after Kumagai and Oba) uses a static permittivity of 19 to 22 by axis, from our DFT code's perturbation theory with r²SCAN. That functional gives this crystal a direct gap of only 0.16 eV, so the permittivity is a rough one, from a coarse k-mesh that avoids the points of high symmetry.", "Aligned by the mean electrostatic potential, HSE06's valence-band top lies 0.13 eV below r²SCAN+rVV10's, and its conduction-band bottom 0.24 eV above r²SCAN+rVV10's, whose gap is 0.14 eV with the supercell's settings. Spin–orbit coupling is left out, and may narrow that gap by up to a few tenths of an eV. Unless it is said below, a deep level stays put while those edges move, so its depth changes by that edge's shift.", "The level (0/−1) is shallow: no deeper state of its hole was found by a search that began in PBEsol, and a hydrogen-like model with a calculated band mass of 0.27 free-electron masses binds it by under 0.01 eV.", "At a charge of −2, with one unpaired electron, it has 4 Zn at 2.39 to 2.51 Å and 3 Ca at 2.95 to 3.01 Å, where Sb had 4 Zn at 2.68 to 2.77 Å and 3 Ca at 3.19 Å. At a charge of −1, it has 4 Zn at 2.40 to 2.55 Å and 3 Ca at 3.04 to 3.19 Å, where Sb had 4 Zn at 2.68 to 2.77 Å and 3 Ca at 3.19 Å.", "That near the conduction-band bottom, and at so high a charge, (−1/−2) may not lie in the gap at all, given the error of the correction for the cell's size.", "With the Fermi level at the valence-band top, the formation energy is 2.16 eV at a charge of +1. By these runs that charge is never stable, and in a larger cell the defect may not keep it.", "At a charge of −3, where it isn't stable, the last carriers may be the band's own, which only so small a cell holds near the defect. The level (−1/−2) lies inside r²SCAN's own conduction band, and would leave the gap if it moved with that edge to HSE06's. Only the nearest neighbours are listed, so longer bonds may be left out.", "The remaining notes are on the crystal's structure and ground state.", "In r²SCAN+rVV10, a gap as narrow as this crystal's is often half the real one, or less."], "on_the_method": {"known_error": "This sort of defect wasn't checked systematically, but donors' levels deeper than 0.1 eV were 0.4 eV from measured ones on average, and anion vacancies' 0.6 eV; formation energies were 0.5 eV off for Schottky and Frenkel pairs, nearly all in halides, and a like calculation of neutral oxygen vacancies was 0.8 eV off."}}, "run_times": {"this_property": ["Our DFT code, r²SCAN single point, 2 runs (5 atoms): 6 s (75 k-points) and 7 s (375 k-points) on 4 vCPUs (AMD EPYC).", "Our DFT code, r²SCAN single point with band energies, 3 runs (5 atoms, 240 k-points): from 7 s (bands at 3 k-points) to 18 s (bands at 139 k-points) on 4 vCPUs, summing to 33 s.", "Our DFT code, HSE06 single point (5 atoms, 144 k-points): 20 s on 16 vCPUs (AMD EPYC).", "Our DFT code, HSE06 single point with band energies (5 atoms, 144 k-points, bands at 4 k-points): 43 s on 16 vCPUs (AMD EPYC).", "Our DFT code, r²SCAN single point with band energies (5 atoms, 196 k-points, bands at 4 k-points): 7 s on 4 vCPUs (AMD EPYC).", "Our DFT code, r²SCAN DFPT permittivity and Born charges with their ground state (5 atoms, 75 k-points): 2.3 min on 4 vCPUs (AMD EPYC).", "Our DFT code, r²SCAN DFPT Γ-point phonons with their ground state (5 atoms, 75 k-points): 4.5 min on 4 vCPUs (AMD EPYC).", "pydefect, finite-size charge corrections, 19 runs: 2 to 4 s each on 4 vCPUs (AMD EPYC), summing to 43 s.", "Its runs, timed or not, include those on the perfect crystal, and any on an element, but not those behind its hull of competing phases."]}}